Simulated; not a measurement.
{"formula": "Ba3Ta2VO9", "space_group": "P-3m1", "property": "dielectric response", "method": {"name": "r²SCAN+U (U = 1 eV on V) finite displacements for the vibrations and the Born charges, by forces and Berry phases, and HSE06 perturbation theory for the electronic permittivity, at 0 K, in its magnetic order and averaged over that order's domains", "program": "dft", "known_error": "In our tests of this method on magnetic insulators in which HSE06 gave a value, most of them with a U, the electronic permittivity was typically 5% from the measured one (12 crystals, whose mean errors reached 10%), and the static one typically 7% (15, many measured at room temperature, whose mean errors reached 21%)."}, "notes": ["The indices and the reflectance, at normal incidence, hold well below the gap and above the vibrations, and the polarisability is by Clausius and Mossotti's relation.", "Tensors have x along a and y in the plane of a and b, and a Born tensor is that of the atom at its site's listed position, with a row for each direction of the field. An element's sites are numbered in the structure's order.", "The listed frequencies are harmonic, at Γ and transverse, with each degenerate set given once. Stability away from Γ wasn't calculated.", "The values leave out spin–orbit coupling.", "The remaining notes are on the crystal's structure and ground state.", "In our tests on oxides, the gap in r²SCAN with a U missed measured ones by 0.5 eV on average, and was about as often too wide as too narrow.", "r²SCAN+U can choose the wrong magnetic order, or give one to a crystal that really has none."], "caution": "Some of these results are doubtful; see the notes after them.", "values": {"static_permittivity": 22.5, "electronic_permittivity": 5.06, "ionic_permittivity": 17.5, "refractive_index": 2.25, "principal_refractive_indices": [2.25, 2.25, 2.25], "birefringence": 0.0, "reflectance_below_the_gap": 0.148, "electronic_polarisability_Å3_per_formula_unit": 28.3, "static_permittivity_tensor": [[23.7, 0, 0], [0, 23.7, 0], [0, 0, 20.2]], "electronic_permittivity_tensor": [[5.06, 0, 0], [0, 5.06, 0], [0, 0, 5.06]], "born_charges_e": [{"site": "Ba1", "mean": 2.84, "tensor": [[2.93, 0, 0], [0, 2.93, 0], [0, 0, 2.67]]}, {"site": "Ba2", "mean": 2.82, "tensor": [[2.79, 0, 0], [0, 2.79, 0], [0, 0, 2.87]]}, {"site": "Ta", "mean": 6.96, "tensor": [[7.06, 0, 0], [0, 7.06, 0], [0, 0, 6.78]]}, {"site": "V", "mean": 1.48, "tensor": [[1.57, 0, 0], [0, 1.57, 0], [0, 0, 1.32]]}, {"site": "O1", "mean": -3.06, "tensor": [[-1.93, 0, 0], [0, -4.01, -1.52], [0, -1.81, -3.24]]}, {"site": "O2", "mean": -2.45, "tensor": [[-2.93, 0.67, -0.83], [0.67, -2.16, 0.48], [-0.67, 0.39, -2.26]]}], "infrared_active_frequencies_cm-1": [101, 110, 130, 132, 173, 239, 269, 285, 302, 311, 411, 433, 517, 553, 621, 794], "permittivity_that_each_adds": [0.22, 0.06, 1.8, 2.77, 0.08, 6.6, 0.32, 0.07, 1.91, 2.17, 0.0, 0.01, 0.52, 0.54, 0.41, 0.0], "other_optical_frequencies_cm-1": [101, 103, 161, 182, 193, 210, 266, 284, 377, 422, 614, 735], "highest_polar_longitudinal_frequency_cm-1": 796}, "structure": {"cell": {"a": 5.782, "c": 7.11}, "sites": [["Ba", "1a", 0, 0, 0], ["Ba", "2d", "1/3", "2/3", 0.3376], ["Ta", "2d", "1/3", "2/3", 0.8248], ["V", "1b", 0, 0, 0.5], ["O", "3e", 0.5, 0, 0], ["O", "6i", 0.1719, 0.8281, 0.6756]], "relaxed_in": "r²SCAN+U (U = 1 eV on V)", "starting_structure": "a calculated one from the Alexandria database"}, "ground_state": {"method": "r²SCAN+U", "program": "dft", "energy_above_hull_meV_per_atom": 0, "magnetic_order": "antiferromagnetic"}, "notes_on_the_results": {"notes": ["Those differ slightly, which adds to the error of any difference between the runs, and can by itself fail a check.", "Perturbation theory here doesn't take r²SCAN with spin, so the electronic permittivity is HSE06's, on the same structure. The field's k-mesh was a little too coarse. So HSE06's response is corrected by half of the change that PBEsol+U shows from that mesh to a converged one, since HSE06's electronic permittivity changed by about that share in our tests. Uncorrected, the mean electronic permittivity is 4.98.", "Of the 17.5 that the ions add to the mean permittivity, 6.60 comes from the vibration at 239 cm⁻¹ (kinetic energy 57% O, 28% Ta and 13% V), 2.77 from that at 132 cm⁻¹ (64% Ba, 21% Ta and 11% O) and 2.17 from that at 311 cm⁻¹ (67% O, 21% V and 11% Ta). The lowest vibration that adds 0.1 or more is at 101 cm⁻¹ (92% Ba), and adds 0.22. The polar vibrations' mean frequency, weighted by what each adds and taken over inverse squares, is 194 cm⁻¹.", "The lowest optical vibration's kinetic energy is 87% Ba and 11% Ta, and the highest one's 100% O.", "Where the gap without exact exchange is narrow or closed, as it is here, HSE06's electronic permittivity can be far off.", "The structure's symmetry forbids piezoelectricity.", "For comparison, the crystal was relaxed again and calculated wholly in PBEsol, with a U of 2.4 eV on V. Its volume there is 2.0% smaller. Its gap on the k-mesh is then 1.08 eV. That gives a mean electronic permittivity of 6.72 and a static one of 24.6, with the lowest vibration at 98 cm⁻¹. That relaxation, and any run in PBEsol with phonons or Berry phases, count in this record's times, but not in its values.", "The remaining notes are on the crystal's structure and ground state.", "A non-collinear magnetic order, of which none was calculated, is likely to be lower."]}, "run_times": {"this_property": ["r²SCAN+U finite-difference Γ-point phonons with their ground state (30 atoms, 36 k-points, spin-polarised): 11 min on 16 vCPUs (Intel Xeon).", "r²SCAN+U single point with Berry-phase polarisation, 28 runs (30 atoms, 60 k-points, spin-polarised): 17 s to 2.0 min each on 16 vCPUs, summing to 30 min.", "HSE06 single point (30 atoms, 12 k-points, spin-polarised): 63 s on 16 vCPUs (Intel Xeon).", "HSE06 DFPT permittivity and Born charges with their ground state (30 atoms, 12 k-points, spin-polarised): 41 min on 32 vCPUs (Intel Xeon).", "PBEsol+U single point (30 atoms, 24 k-points, spin-polarised): 26 s on 4 vCPUs (AMD EPYC).", "PBEsol+U single point, 2 runs (30 atoms, 96 k-points, spin-polarised): 24 to 35 s each on 16 vCPUs.", "PBEsol+U single point with band energies, 4 runs (30 atoms, 96 k-points, spin-polarised): from 45 s (bands at 65 k-points) to 66 s (bands at 73 k-points) on 16 vCPUs, summing to 3.5 min.", "PBEsol+U DFPT permittivity and Born charges with their ground state (30 atoms, 12 k-points, spin-polarised): 2.3 min on 16 vCPUs (Intel Xeon).", "PBEsol+U DFPT permittivity and Born charges with their ground state (30 atoms, 60 k-points, further k-points of its own for the field's response, spin-polarised): 2.4 min on 16 vCPUs (Intel Xeon).", "PBEsol+U relaxation (30 atoms, 24 k-points, spin-polarised, 6 steps): 21 s on 16 vCPUs (AMD EPYC).", "PBEsol+U DFPT Γ-point phonons, permittivity and Born charges with their ground state (30 atoms, 72 k-points, further k-points of its own for the field's response, spin-polarised): 3.5 min on 16 vCPUs (AMD EPYC).", "Together these used 36 vCPU-hours."]}}